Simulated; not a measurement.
{"title": "The binding of N–P pairs in Cu", "host": {"structure": "face-centred cubic", "space_group": "Fm-3m (225)", "sites_in_the_supercell": 108, "its_shortest_side_Å": 10.7}, "method": "Plane-wave PAW DFT in VASP 6.6.1, at 0 K and with no zero-point energy, in one periodic supercell of the ideal crystal. The learned potential PET-MAD proposed starts, and r²SCAN relaxed them. PBEsol and RPBE are single points on those structures, scaled to each one's own volume, and might themselves prefer others. All three share r²SCAN's corrections for a denser k-mesh and for elastic images. Relaxations were at a fixed lattice, at 420 eV on a 2×2×2 shifted mesh. The pairs' began shaken, and any symmetry that they nearly ended with was then made exact. The guests' values are from final single points at 500 eV, on a 4×4×4 shifted mesh, with Gaussian smearing of 0.2 eV extrapolated to none. The denser mesh is 6×6×6 shifted, with r²SCAN's density held, so VASP warns of its stress and forces, which aren't used. The potential relaxed 33 placings of the pair, and r²SCAN 4 of those: the nearest few, and the potential's lowest. So a lower form, or a bound one further apart, can have been missed. Sites are compared without the correction for images, with a replaced atom going to the bulk. No run with a guest had spin.", "definitions": "A binding energy is the total energy of the two lone guests' cells, less that of the pair's cell and the perfect one, so it's positive where they attract. It's corrected for each cell's elastic energy with its periodic images, by point dipoles in an anisotropic continuum, from r²SCAN's stresses and stiffness in all three methods. Each guest is on the site that r²SCAN found lowest for it alone, of those listed as tried, and may shift in a pair. Only the lowest place of each sort is given, and another, such as a second kind of void, can lie within 0.03 eV. The host lacks only the atoms that the guests replace. No further vacancy, antisite or third guest takes part, and nothing precipitates, though any of those may lie far lower. Spins are collinear, with no spin–orbit coupling. A relaxation volume is that by which the free crystal would swell, and a moment is that in the atom's own sphere. A guest's neighbours are the host's atoms up to 0.35 Å beyond its nearest. A lone guest's offset of under 0.1 Å from its site may only be left from a shaken start.", "lab_check": "Pairs of a substitutional and an interstitial guest missed our mark against measurements. For O with Ti, V and Ta in Nb, r²SCAN binds too weakly by 0.19, 0.14 and 0.24 eV (27, 25 and 80%), so its mean error is 37% of their mean binding, where the mark was 30%. The signs and the order are right. Those measurements (Lauf and Altstetter, Acta Metall. 27, 1979) rest on a model of trapping in alloys of a few per cent. No other host, and no interstitial but O, was checked.", "known_errors": "The cell's size is probably the largest error. Going from 108 to 256 atoms moved r²SCAN's binding energy of the closest pair by 0.004 eV (2%) for Al–Al in Cu and 0.005 (10%) for Cu–Cu in Al, but by 0.08 (48%) for Ti–O in Al, whose greatest fell by 0.06 (60%). So one of under about 0.1 eV may be the cell's, even where the methods agree. Relaxing at the coarser settings can leave 0.02 eV, which is 20% of a weak binding of 0.1 eV. In five cases, denser meshes moved r²SCAN's by up to 0.024 eV (at most 14% of a case's largest), and the other two methods', with the shared correction, by up to 0.04 (at most 42%). In two, a higher cutoff with harder datasets moved them by up to 0.008 eV (5%). Those tests moved a lone guest's relaxation volume by up to 1.3 Å³ (20%). A harder search with the same potential, from another seed, found no lower pair in 6 of 6 cases. All these tests were in Al or Cu, but for one of the self-consistent mesh in Mo. Halving the smearing moves a binding energy by 0.005 eV on average (5% of a weak one), and by up to 0.025. No second code has repeated these values.", "host's_volume_per_atom_Å³": {"r²SCAN": 11.39, "PBEsol": 11.31, "RPBE": 12.41}, "lone_guests_in_r²SCAN": {"N": {"site": "between the sites", "other_sites_tried_eV_above_it": {"off-centre in a vacancy of Cu": 0.79}, "neighbours_Å": "6 Cu at 1.92", "Bader_charge": -1.2, "relaxation_volume_Å³": 10.0, "principal_elastic_dipoles_eV": [10.2, 10.2, 10.2]}, "P": {"site": "in place of Cu", "other_sites_tried_eV_above_it": {"between the sites": 2.35}, "neighbours_Å": "12 Cu at 2.53", "off_its_site_Å": 0.0, "Bader_charge": -0.57, "relaxation_volume_Å³": 1.1, "principal_elastic_dipoles_eV": [1.2, 1.2, 1.2]}}, "pairs": [{"distance_Å": 1.67, "binding_energy_eV": {"r²SCAN": 0.471, "PBEsol": 0.448, "RPBE": 0.513}, "of_which_the_corrections_eV": {"for_images": 0.004, "to_the_densest_mesh": -0.025}, "r²SCAN": {"shared_neighbours": 0, "host's_largest_move_Å": 0.13, "N": {"neighbours_Å": "4 Cu at 1.99", "Bader_charge": -1.55}, "P": {"neighbours_Å": "4 Cu at 2.25", "off_its_site_Å": 0.56, "Bader_charge": 0.43}}}, {"distance_Å": 3.34, "binding_energy_eV": {"r²SCAN": -0.037, "PBEsol": -0.052, "RPBE": -0.008}, "of_which_the_corrections_eV": {"for_images": 0.01, "to_the_densest_mesh": -0.041}, "r²SCAN": {"shared_neighbours": 3, "change_in_relaxation_volume_Å³": 0.8, "host's_largest_move_Å": 0.14, "N": {"neighbours_Å": "3 Cu at 1.91, 3 Cu at 1.92", "Bader_charge": -1.22}, "P": {"neighbours_Å": "3 Cu at 2.40, 6 Cu at 2.54, 3 Cu at 2.73", "off_its_site_Å": 0.21, "Bader_charge": -0.55}}}, {"distance_Å": 4.02, "binding_energy_eV": {"r²SCAN": -0.022, "PBEsol": -0.023, "RPBE": -0.019}, "of_which_the_corrections_eV": {"for_images": 0.003, "to_the_densest_mesh": -0.044}, "r²SCAN": {"shared_neighbours": 1, "host's_largest_move_Å": 0.16, "N": {"neighbours_Å": "4 Cu at 1.91, 1 Cu at 1.92, 1 Cu at 1.93", "Bader_charge": -1.21}, "P": {"neighbours_Å": "1 Cu at 2.42, 1 Cu at 2.49, 2 Cu at 2.50, 3 Cu at 2.53, 1 Cu at 2.54, 2 Cu at 2.56, 2 Cu at 2.58", "off_its_site_Å": 0.04, "Bader_charge": -0.57}}}], "greatest_binding_energy_of_these_eV": {"r²SCAN": 0.471, "PBEsol": 0.448, "RPBE": 0.513}, "the_methods'_agreement": {"the_closest_form": "attracts in r²SCAN, PBEsol and RPBE", "each_method's_lowest_form": "attracts in r²SCAN, PBEsol and RPBE", "methods_that_prefer_another_form_than_r²SCAN's_by_over_0.02_eV": "none"}, "pairing_constant": {"about": "The number of pairs over the product of the lone guests' numbers, all three counted per host atom, in a dilute solution at equilibrium. It's summed over the listed forms that bind, each by its number of orientations, and has no vibrational or magnetic entropy, so it's good only to an order of magnitude at best. It's less sure where a lone guest rattles on its site, as F does in Cu, whose 24 orientations could as well count as one. The guests may not move fast enough to reach it.", "log10_at_100_°C": {"r²SCAN": 7.1, "PBEsol": 6.8, "RPBE": 7.7}, "log10_at_400_°C": {"r²SCAN": 4.3, "PBEsol": 4.1, "RPBE": 4.6}}, "atoms_near_r²SCAN's_lowest_pair_Å": "N 0.00 0.00 0.00; P 0.00 0.00 -1.67; Cu -1.85 0.00 0.73; Cu 0.00 -1.85 0.73; Cu 1.85 0.00 0.73; Cu 0.00 1.85 0.73; Cu -1.87 0.00 -2.94; Cu 0.00 -1.87 -2.94; Cu 1.87 0.00 -2.94; Cu 0.00 1.87 -2.94; Cu 0.00 0.00 2.59; Cu -1.82 -1.82 -1.14; Cu -1.82 1.82 -1.14; Cu 1.82 -1.82 -1.14; Cu 1.82 1.82 -1.14; Cu 0.00 0.00 -4.74", "doubts": ["Some of these results are doubtful; see the notes after them."], "notes_on_the_results": {"doubts": ["At 3.34 and 4.02 Å, the correction to the densest mesh is over half the size of r²SCAN's binding energy, and a denser one could change it again. The methods share that correction, so their agreement doesn't test it."]}, "run_times": ["a reference's energy against its size, by r²SCAN in VASP (1 atoms): 138 s on 32 vCPUs (AMD EPYC).", "a reference's energy against its size, by PBEsol in VASP (1 atoms): 50 s on 32 vCPUs (AMD EPYC).", "a reference's energy against its size, by RPBE in VASP (1 atoms): 55 s on 32 vCPUs (AMD EPYC).", "a relaxation by r²SCAN at the quick settings, in VASP, 16 runs (108 to 109 atoms): 539 to 5,994 s each on 32 vCPUs (AMD EPYC, Intel Xeon).", "the strained host, for its stiffness, by r²SCAN in VASP, 6 runs (1 atoms): 391 to 592 s each on 32 vCPUs (AMD EPYC).", "tests of the perfect cell for a distortion and a moment, by r²SCAN in VASP (108 atoms): 4,659 s on 32 vCPUs (AMD EPYC).", "a single point by r²SCAN at the final settings, and on a denser mesh with its density held, in VASP, 9 runs (108 to 109 atoms): 1,331 to 7,901 s each on 32 vCPUs (AMD EPYC, Intel Xeon).", "a search with the learned potential PET-MAD, 8 runs: 26 to 179 s each on 8 vCPUs (AMD EPYC, Intel Xeon).", "a single point by PBEsol at the final settings, in VASP, 6 runs (108 to 109 atoms): 366 to 2,777 s each on 32 vCPUs (AMD EPYC, Intel Xeon).", "a single point by RPBE at the final settings, in VASP, 6 runs (108 to 109 atoms): 449 to 2,362 s each on 32 vCPUs (AMD EPYC)."]}